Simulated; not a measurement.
{"material": "amorphous SiO₂/largely crystalline HfO₂ with an oxide layer of 75% Tl and 25% Lu", "family": "dipole layers between amorphous silica and largely crystalline hafnia", "design": {"dopant": "Tl", "codopant": "Lu", "share": 25}, "added_cations_1e14_per_cm2": {"Lu": 1.81, "Tl": 5.44}, "method": "Learned potentials made this structure. NEP89 quenched the two films, and PET-MAD relaxed them, and then, with every mass set to 25 u, melted the middle of the stack at 5000 K, held it at 3200 K for 4.5 ps, cooled it to 1400 K in 9 ps and then to 100 K, and relaxed it. r²SCAN at 500 eV (PAW, Γ point, dipole correction) then relaxed it for up to 12 steps, towards 0.12 eV/Å. Atoms tagged 0 stayed where the potentials put them, and those tagged 2 moved as one body. The undoped stacks' and crystalline oxides' values were calculated beforehand in the DFT code, with the same PAW files. A threshold shift is the vacuum step of a blank, which is the same stack with a layer of HfO₂, less this stack's.", "check_against_measurements": "This method missed its check: for six elements, differences between mean shifts were 0.32 V off, where 0.25 was allowed and predicting no change gives 0.44. That supports a large change's direction, and not its size. The other quantities are unchecked. No measured shift was compared for Lu. No measured shift was compared for Tl.", "limits": "There is no silicon channel, gate metal or fixed charge, and the layer was put at the interface by hand. The potentials have no explicit long-range electrostatics. PET-MAD's energies favour large dipoles more than r²SCAN's do, so it probably exaggerates differences between layers. The slab's free faces can set its gap. The melt's height is fixed by an assumed volume for each oxide, which the added thickness mostly repeats.", "note": "This is one small glass. Its step scatters from glass to glass by 0.6 to 1.2 V, depending on the layer, so only the mean of many is a prediction. A state's shares are as the DFT code divides it among the atoms, and another division would give other shares.", "zero_of_the_shifts": "The blank only adds HfO₂ to HfO₂, which should shift nothing, yet its vacuum step lies 0.26 ± 0.05 V from that of the stack with no layer, for an unknown cause. So the zero of these shifts is unsure by about that much, and those from the blank were mostly more negative than the measured ones.", "threshold_shift_of_all_cells_V": {"mean": -0.872, "standard_error": 0.071, "cells": 125, "mean_from_the_stack_with_no_layer": -0.607}, "r2SCAN": {"vacuum_step_hafnia_less_silica_eV": -0.363, "slab_gap_eV": 3.297, "highest_filled_state_shares": {"O": 0.55, "Si": 0.0, "Hf": 0.04, "Tl": 0.4, "Lu": 0.01}, "lowest_empty_state_shares": {"O": 0.35, "Si": 0.01, "Hf": 0.03, "Tl": 0.61, "Lu": 0.01}, "threshold_shift_V": -0.612, "largest_force_left_eV_per_angstrom": 0.088, "dopants": {"Lu": {"effective_coordination_number": 5.31, "oxygen_bond_angstrom": 2.187, "share_of_its_oxygens_on_Si": 0.09, "share_of_its_oxygens_on_Hf": 0.91}, "Tl": {"effective_coordination_number": 3.34, "oxygen_bond_angstrom": 2.605, "share_of_its_oxygens_on_Si": 0.0, "share_of_its_oxygens_on_Hf": 1.0}}, "Si_O_Si_bridges": 47, "oxygens_on_one_Si": 2, "O_O_bonds": 0}, "structure_from_the_learned_potentials": {"cell_angstrom": [10.5, 10.5, 29.0], "elements": "O O O O O O Si O Si Si Si O O O O O Si Si Si O O O O O O Si Si Si O O O Si O O O O Si O O O O Si O O O O Si Si O O Si Si O O Si O O O O O Si Si Si Si O O O Si O O O Si O O Hf O O Hf O Hf O O O Hf O Hf O O O O Hf O Hf Hf Hf Hf O O O O O O Hf O O O Hf O Hf O O O O Hf O O Hf Hf O O O Hf O O Hf O Hf O O O Hf Hf O O O Hf Hf O O O O Hf O O O O Tl Tl Tl O Tl Tl O O Tl Lu Lu O", "tags": "10111001101101000101001001100010000101111001000010001111001111100101010121112212222122111221211121121122211112112222121221122112211122122111222111111111111111", "positions_angstrom": [[7.8, 2.637, 9.641], [5.072, 6.774, 6.342], [5.882, 5.67, 9.497], [8.088, 4.336, 11.626], [1.12, 8.166, 11.857], [7.881, 7.636, 6.005], [1.552, 8.604, 6.348], [5.873, 8.224, 10.569], [4.29, 5.38, 9.578], [4.148, 9.952, 6.18], [8.269, 0.106, 11.509], [3.84, 6.388, 10.833], [2.979, 3.093, 6.25], [3.86, 1.746, 12.63], [3.766, 5.393, 8.072], [9.77, 1.144, 8.437], [4.413, 2.364, 6.481], [5.815, 8.805, 12.075], [8.202, 1.289, 8.841], [3.573, 4.105, 10.345], [1.189, 4.68, 7.831], [5.832, 3.13, 6.173], [1.931, 0.108, 12.015], [2.469, 7.542, 7.212], [9.342, 5.638, 5.284], [0.917, 6.626, 11.419], [3.524, 0.421, 11.767], [9.357, 4.074, 5.731], [6.7, 7.83, 8.197], [0.802, 9.751, 7.211], [1.092, 6.549, 9.798], [0.252, 5.694, 8.692], [4.373, 0.968, 5.633], [9.897, 6.681, 7.692], [2.63, 5.498, 5.749], [8.02, 6.765, 10.312], [3.447, 0.871, 8.634], [8.223, 1.673, 12.005], [0.714, 9.82, 9.775], [5.907, 2.864, 11.478], [9.926, 6.181, 11.892], [7.42, 2.819, 6.453], [1.883, 1.278, 8.451], [4.137, 4.352, 12.857], [0.444, 3.66, 5.643], [4.423, 2.023, 8.069], [1.805, 4.212, 6.375], [0.62, 0.262, 8.451], [7.149, 9.761, 12.281], [3.784, 10.035, 7.773], [9.432, 7.019, 6.152], [6.34, 7.835, 6.619], [4.478, 9.714, 12.263], [9.71, 4.854, 9.622], [6.601, 7.133, 9.642], [1.844, 5.52, 12.18], [8.34, 2.939, 5.045], [7.462, 1.465, 7.386], [5.873, 7.653, 13.167], [3.77, 0.623, 10.189], [4.973, 2.932, 12.819], [8.878, 5.511, 10.849], [3.316, 5.072, 11.686], [3.541, 6.37, 6.797], [8.438, 3.956, 7.129], [7.929, 0.07, 9.898], [2.795, 9.296, 5.475], [7.478, 2.899, 11.198], [5.598, 9.187, 6.055], [9.77, 10.095, 11.89], [0.24, 7.899, 5.608], [0.767, 9.676, 11.374], [7.741, 3.068, 21.937], [6.104, 10.222, 19.116], [2.742, 6.537, 19.811], [9.661, 6.165, 17.759], [7.74, 10.069, 21.938], [3.902, 1.314, 22.434], [5.692, 1.783, 16.824], [1.237, 6.563, 23.529], [7.784, 1.316, 23.894], [10.269, 6.565, 22.135], [10.268, 3.065, 22.137], [7.674, 6.284, 17.213], [2.532, 4.814, 23.905], [1.237, 3.063, 23.53], [3.68, 10.296, 18.212], [3.73, 6.282, 14.912], [7.658, 7.309, 15.569], [7.784, 4.816, 23.892], [6.492, 3.063, 23.524], [3.786, 8.329, 20.241], [9.154, 4.814, 22.422], [8.219, 3.165, 19.698], [2.223, 3.195, 19.832], [2.361, 10.128, 19.713], [0.091, 1.314, 23.95], [8.988, 4.955, 20.352], [6.879, 7.561, 18.461], [5.345, 1.313, 23.955], [5.849, 2.855, 14.122], [3.412, 6.827, 17.931], [1.238, 10.063, 23.53], [0.09, 4.815, 23.951], [2.491, 6.567, 21.948], [5.114, 8.576, 16.136], [10.364, 1.014, 18.247], [10.082, 3.05, 18.763], [5.568, 7.044, 15.035], [10.267, 10.064, 22.139], [7.943, 4.152, 17.804], [8.871, 1.207, 20.198], [5.015, 10.064, 22.142], [6.491, 6.563, 23.523], [2.532, 1.317, 23.906], [5.344, 8.313, 23.955], [7.942, 9.895, 19.688], [9.154, 1.314, 22.422], [8.798, 3.788, 15.368], [2.489, 3.068, 21.947], [7.742, 6.568, 21.937], [10.132, 6.566, 19.655], [3.681, 1.314, 20.357], [2.532, 8.316, 23.904], [3.904, 8.314, 22.432], [1.265, 7.87, 15.743], [10.018, 3.947, 16.931], [5.344, 4.814, 23.955], [7.784, 8.315, 23.892], [3.327, 2.853, 18.259], [4.944, 1.502, 18.648], [2.344, 6.4, 16.242], [0.09, 8.313, 23.952], [5.015, 3.064, 22.142], [3.662, 4.76, 20.356], [6.491, 10.063, 23.524], [9.155, 8.314, 22.422], [1.194, 7.816, 19.751], [6.366, 2.592, 19.478], [9.023, 8.24, 20.261], [5.016, 6.563, 22.14], [3.902, 4.813, 22.434], [2.489, 10.07, 21.948], [1.104, 10.001, 18.143], [1.225, 1.376, 19.841], [0.147, 2.008, 16.524], [2.271, 10.02, 15.874], [9.676, 8.319, 14.535], [7.021, 10.388, 15.79], [1.225, 5.119, 19.586], [10.306, 2.704, 13.813], [3.019, 2.8, 15.802], [6.064, 5.401, 16.249], [8.732, 10.38, 17.95], [6.218, 5.578, 20.036], [4.944, 8.556, 18.26], [6.733, 3.411, 15.946], [1.244, 4.737, 16.289]]}, "structure_after_r2SCAN": {"cell_angstrom": [10.5, 10.5, 29.0], "elements": "O O O O O O Si O Si Si Si O O O O O Si Si Si O O O O O O Si Si Si O O O Si O O O O Si O O O O Si O O O O Si Si O O Si Si O O Si O O O O O Si Si Si Si O O O Si O O O Si O O Hf O O Hf O Hf O O O Hf O Hf O O O O Hf O Hf Hf Hf Hf O O O O O O Hf O O O Hf O Hf O O O O Hf O O Hf Hf O O O Hf O O Hf O Hf O O O Hf Hf O O O Hf Hf O O O O Hf O O O O Tl Tl Tl O Tl Tl O O Tl Lu Lu O", "tags": "10111001101101000101001001100010000101111001000010001111001111100101010121112212222122111221211121121122211112112222121221122112211122122111222111111111111111", "positions_angstrom": [[7.77, 2.622, 9.647], [5.072, 6.774, 6.342], [5.88, 5.652, 9.474], [8.091, 4.317, 11.615], [1.113, 8.165, 11.842], [7.881, 7.636, 6.005], [1.552, 8.604, 6.348], [5.868, 8.16, 10.613], [4.29, 5.366, 9.583], [4.148, 9.952, 6.18], [8.244, 0.072, 11.501], [3.85, 6.375, 10.832], [2.979, 3.093, 6.25], [3.838, 1.747, 12.636], [3.766, 5.393, 8.072], [9.77, 1.144, 8.437], [4.413, 2.364, 6.481], [5.779, 8.774, 12.113], [8.202, 1.289, 8.841], [3.56, 4.098, 10.343], [1.189, 4.68, 7.831], [5.832, 3.13, 6.173], [1.916, 0.11, 11.999], [2.469, 7.542, 7.212], [9.342, 5.638, 5.284], [0.906, 6.626, 11.413], [3.507, 0.428, 11.766], [9.357, 4.074, 5.731], [6.7, 7.83, 8.197], [0.802, 9.751, 7.211], [1.092, 6.548, 9.79], [0.252, 5.694, 8.692], [4.373, 0.968, 5.633], [9.897, 6.681, 7.692], [2.63, 5.498, 5.749], [8.029, 6.735, 10.279], [3.447, 0.871, 8.634], [8.181, 1.633, 12.0], [0.707, 9.82, 9.769], [5.896, 2.884, 11.526], [9.918, 6.175, 11.874], [7.42, 2.819, 6.453], [1.883, 1.278, 8.451], [4.123, 4.358, 12.869], [0.444, 3.66, 5.643], [4.423, 2.023, 8.069], [1.805, 4.212, 6.375], [0.62, 0.262, 8.451], [7.136, 9.706, 12.274], [3.784, 10.035, 7.773], [9.432, 7.019, 6.152], [6.34, 7.835, 6.619], [4.459, 9.715, 12.239], [9.719, 4.835, 9.608], [6.6, 7.113, 9.645], [1.839, 5.524, 12.167], [8.34, 2.939, 5.045], [7.462, 1.465, 7.386], [5.749, 7.677, 13.266], [3.768, 0.633, 10.186], [4.949, 2.929, 12.864], [8.882, 5.486, 10.837], [3.309, 5.066, 11.69], [3.541, 6.37, 6.797], [8.438, 3.956, 7.129], [7.925, 0.056, 9.882], [2.795, 9.296, 5.475], [7.462, 2.88, 11.216], [5.598, 9.187, 6.055], [9.748, 10.067, 11.88], [0.24, 7.899, 5.608], [0.751, 9.675, 11.372], [7.409, 3.019, 22.103], [5.805, 10.212, 19.253], [2.436, 6.502, 19.969], [9.375, 6.148, 17.938], [7.408, 10.02, 22.104], [3.57, 1.265, 22.6], [5.359, 1.809, 16.956], [0.904, 6.514, 23.696], [7.452, 1.267, 24.06], [9.936, 6.516, 22.302], [9.936, 3.016, 22.304], [7.41, 6.297, 17.371], [2.199, 4.765, 24.072], [0.905, 3.014, 23.696], [3.389, 10.26, 18.352], [3.521, 6.279, 15.038], [7.421, 7.348, 15.738], [7.452, 4.767, 24.059], [6.159, 3.014, 23.69], [3.496, 8.28, 20.392], [8.822, 4.765, 22.588], [7.919, 3.13, 19.87], [1.885, 3.168, 19.998], [2.075, 10.092, 19.88], [-0.242, 1.265, 24.116], [8.669, 4.918, 20.515], [6.605, 7.563, 18.618], [5.012, 1.264, 24.121], [5.794, 2.833, 14.187], [3.106, 6.815, 18.072], [0.905, 10.014, 23.696], [-0.242, 4.766, 24.118], [2.158, 6.518, 22.114], [4.868, 8.564, 16.263], [10.079, 0.98, 18.431], [9.805, 3.022, 18.959], [5.353, 7.061, 15.14], [9.935, 10.014, 22.305], [7.663, 4.142, 17.974], [8.559, 1.164, 20.361], [4.683, 10.015, 22.308], [6.159, 6.514, 23.689], [2.199, 1.268, 24.073], [5.012, 8.264, 24.121], [7.63, 9.859, 19.845], [8.822, 1.265, 22.588], [8.589, 3.769, 15.561], [2.157, 3.019, 22.113], [7.41, 6.519, 22.103], [9.826, 6.542, 19.85], [3.391, 1.262, 20.51], [2.2, 8.267, 24.07], [3.571, 8.264, 22.599], [1.037, 7.892, 15.87], [9.764, 3.968, 17.147], [5.012, 4.764, 24.121], [7.451, 8.266, 24.058], [2.985, 2.8, 18.42], [4.643, 1.483, 18.804], [2.107, 6.409, 16.351], [-0.242, 8.264, 24.118], [4.683, 3.015, 22.308], [3.336, 4.71, 20.509], [6.159, 10.014, 23.69], [8.823, 8.265, 22.588], [0.894, 7.778, 19.939], [6.059, 2.59, 19.621], [8.711, 8.206, 20.425], [4.683, 6.514, 22.307], [3.57, 4.764, 22.6], [2.157, 10.021, 22.114], [0.815, 9.965, 18.31], [0.921, 1.319, 20.026], [-0.096, 2.002, 16.726], [2.051, 10.07, 16.079], [9.474, 8.269, 14.638], [6.732, 10.383, 15.93], [0.907, 5.087, 19.752], [10.135, 2.494, 14.184], [2.866, 2.855, 15.959], [5.843, 5.409, 16.342], [8.447, 10.347, 18.12], [5.885, 5.549, 20.179], [4.652, 8.521, 18.406], [6.506, 3.402, 16.102], [0.969, 4.775, 16.45]]}, "run_times": ["melt and quench of 2 cells with the learned potential PET-MAD, 64 runs (158 atoms): 1,978 to 5,809 s each on 4 vCPUs (AMD EPYC, Intel Xeon).", "r²SCAN relaxation, 126 runs (158 atoms): 113 to 1,008 s each on 16 vCPUs (AMD EPYC, Intel Xeon).", "HSE06 single point, 3 runs (158 atoms): 393 to 486 s each on 16 vCPUs (AMD EPYC)."]}